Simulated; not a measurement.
{"formula": "RbTiIO6", "space_group": "P312", "property": "band gap", "method": {"name": "HSE06, without phonons or spin–orbit coupling, but for the values that name the coupling", "program": "dft", "known_error": "In our tests on 25 oxides of early transition metals to which it gave 2 to 4 eV, HSE06 missed the measured gap, mostly an edge of absorption, by 0.4 eV on average, and was usually too wide."}, "notes": ["The change that spin–orbit coupling makes to the gap is from HSE06 made self-consistent with it."], "structure": {"cell": {"a": 5.178, "c": 6.319}, "sites": [["Rb", "1a", 0, 0, 0], ["Ti", "1d", "1/3", "2/3", 0.5], ["I", "1f", "2/3", "1/3", 0.5], ["O", "6l", 0.3944, 0.0123, 0.6699]], "relaxed_in": "r²SCAN", "starting_structure": "a calculated one, made by putting other elements into a structure from the Materials Project or the Crystallography Open Database and relaxing it with the learned potential PET-OMat"}, "values": {"band_gap_eV": 3.76, "gap_type": "indirect", "valence_top_at": "L", "conduction_bottom_at": "Γ", "least_direct_gap_eV": 3.87, "least_direct_gap_at": "Γ", "band_gap_with_spin_orbit_eV": 3.76, "least_direct_gap_with_spin_orbit_eV": 3.87}, "ground_state": {"method": "r²SCAN", "program": "dft", "energy_above_hull_meV_per_atom": 22, "band_gap_eV": 2.56, "band_gap_with_spin_orbit_eV": 2.57, "magnetic_order": "none"}, "run_times": {"this_property": ["HSE06 single point with band energies (9 atoms, 81 k-points, bands at 3 k-points): 18 s on 16 vCPUs (Intel Xeon).", "HSE06 single point (9 atoms, 24 k-points): 7 s on 16 vCPUs (Intel Xeon).", "HSE06+SOC single point (9 atoms, 24 k-points): 24 s on 16 vCPUs (AMD EPYC).", "Together these used 13 vCPU-minutes."]}}